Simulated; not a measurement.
{"formula": "Rb2SrP4O12", "space_group": "I-4", "property": "refractive index and optical absorption", "method": {"name": "r²SCAN by independent particles, moved to HSE06's gap, without excitons, local fields, phonons or spin–orbit coupling", "program": "dft", "known_error": "In our tests on 54 crystals with direct gaps over 1.2 eV, it missed the refractive index measured below the gap by 3% on average, while Abbe numbers were about a quarter too high, and absorption near the edge was often only half the measured."}, "notes": ["The onsets share the error of HSE06's gap. In our tests on 19 crystals other than halides to which it gave over 6 eV, HSE06 missed the measured gap, mostly an edge of absorption, by 0.65 eV on average, and was usually too narrow.", "The remaining notes are on the crystal's structure and ground state.", "The gap in r²SCAN is typically 20 to 30% too narrow, by our tests."], "structure": {"cell": {"a": 7.609, "c": 10.291}, "sites": [["Rb", "4e", 0, 0, 0.1731], ["Sr", "2c", 0, 0.5, 0.25], ["P", "8g", 0.1583, 0.2128, 0.5302], ["O", "8g", 0.048, 0.8099, 0.5662], ["O", "8g", 0.1252, 0.6864, 0.0471], ["O", "8g", 0.1851, 0.7471, 0.3447]], "relaxed_in": "r²SCAN", "starting_structure": "a calculated one from the Materials Project"}, "values": {"refractive_index_at_long_wavelengths": 1.55, "electronic_permittivity": 2.39, "refractive_index_at_589_nm": 1.56, "refractive_index_at_589_nm_by_polarisation": {"across c": 1.55, "along c": 1.56}, "birefringence_at_long_wavelengths": 0.012, "birefringence_at_589_nm": 0.012, "abbe_number": 83, "onset_of_direct_absorption_at_1_per_μm_eV": 8.37, "onset_above_band_gap_eV": 0.81, "onset_of_direct_absorption_at_10_per_μm_eV": 9.37, "direct_absorption_at_589_nm_per_μm": 0, "efficiency_of_an_ideal_solar_cell_0.5_μm_thick_by_direct_absorption_percent": 0.0}, "ground_state": {"method": "r²SCAN", "program": "dft", "energy_above_hull_meV_per_atom": 0, "magnetic_order": "none"}, "notes_on_the_results": {"notes": ["Every transition is moved up by 1.08 eV, which makes the least direct gap 7.63 eV, as in HSE06. The band gap in HSE06 is 7.56 eV, and without phonons nothing is absorbed between the two.", "The transition across r²SCAN's least direct gap, at Γ, is weak: its Kane energy 2|p|²/m is 0.12 eV, as a mean over polarisations (0.18 across c and 0.00 along c). That is summed over the 3 transitions within about 0.03 eV of the lowest. The first transition at that point whose mean Kane energy is 1 eV or more lies 0.77 eV higher.", "Direct absorption that is under 1 per μm, but can still matter in a thick piece, begins at the least direct gap of 7.63 eV.", "Some polarisation reaches 1 per μm at 8.28 eV, and at 8.38 eV all of them do, a spread of 0.10 eV. By axis, it is first reached at 8.38 eV across c and 8.28 eV along c.", "Up to 15 eV, the mean ε₂, smoothed by 0.1 eV, has a peak of 3.5 at 11.0 eV."]}, "run_times": {"this_property": ["HSE06 single point with band energies (19 atoms, 16 k-points, bands at 2 k-points): 36 s on 16 vCPUs (Intel Xeon).", "r²SCAN single point with independent-particle optics (19 atoms, 4×4×4 k-mesh, 136 bands, k·p interpolation between the k-points): 82 s on 4 vCPUs (Intel Xeon).", "r²SCAN single point with independent-particle optics (19 atoms, 4×4×4 k-mesh, 1 k-point for the optics, 51 empty bands): 40 s on 4 vCPUs (Intel Xeon).", "Together these used 18 vCPU-minutes."]}}